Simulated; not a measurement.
{"formula": "BaCoF5", "space_group": "C2/m", "property": "electric field gradients and quadrupole couplings", "method": {"name": "r²SCAN+U (U = 2.3 eV on Co)", "program": "dft", "known_error": "In our tests on 74 crystals, none a known magnet or with a U, 83 quadrupole couplings lay typically 10% from the measured ones, but small ones can be far off, and in four salts with nearly degenerate d orbitals Fe's Mössbauer splittings were mostly 1.6 to 3 times too large."}, "notes": ["The gradients are for atoms at rest. Vzz is the tensor's principal value of largest size. A coupling is the size of eQVzz/h, for the isotope's tabulated quadrupole moment Q (Stone, IAEA, INDC(NDS)-0833, 2021). A site's number counts its element's sites in the structure's order.", "The gradients are those of the magnetic state, whose order, uneven filling of the orbitals or slight distortion can give a site a gradient or an asymmetry that the structure's symmetry forbids. Where it makes a site's atoms differ, the largest is given. An NQR line leaves out the hyperfine field of that order, which would split it.", "The remaining notes are on the crystal's structure and ground state.", "In our tests on five chlorides and bromides, the gap in r²SCAN with a U was up to 1.5 eV too narrow. We have tested no fluoride, whose gap may be several eV too narrow.", "r²SCAN+U can choose the wrong magnetic order, or give one to a crystal that really has none.", "With a U, an order of the d orbitals can distort a crystal far more than it really does."], "caution": "The crystal's structure or ground state is in some doubt; see the notes after the results.", "structure": {"cell": {"a": 8.624, "b": 4.048, "c": 5.867, "beta": 109.99}, "sites": [["Ba", "2a", 0, 0, 0], ["Co", "2d", 0, 0.5, 0.5], ["F", "2c", 0, 0, 0.5], ["F", "4i", 0.3388, 0, 0.1737], ["F", "4i", 0.3549, 0, 0.666]], "relaxed_in": "r²SCAN+U (U = 2.3 eV on Co)", "starting_structure": "a calculated one from the Alexandria database"}, "values": {"sites": {"Ba": {"Vzz_1e21_V_per_m2": -5.9, "asymmetry": 0.53, "isotope": "137Ba", "quadrupole_coupling_size_MHz": 33.7, "highest_NQR_line_MHz": 17.6}, "Co": {"Vzz_1e21_V_per_m2": 14.4, "asymmetry": 0.58, "Vzz_axis": "towards a neighbouring F", "isotope": "59Co", "quadrupole_coupling_size_MHz": 146, "highest_NQR_line_MHz": 30.1}, "F1": {"Vzz_1e21_V_per_m2": 12.8, "asymmetry": 0.51}, "F2": {"Vzz_1e21_V_per_m2": 7.12, "asymmetry": 0.3}, "F3": {"Vzz_1e21_V_per_m2": 7.25, "asymmetry": 0.25}}}, "ground_state": {"method": "r²SCAN+U", "program": "dft", "energy_above_hull_meV_per_atom": 36, "magnetic_order": "antiferromagnetic"}, "notes_on_the_results": {"notes": ["By Löwdin's projections, Co's d orbitals hold 6.72 electrons, and dxy + dx²−y² − (dxz + dyz)/2 − dz² is +0.73, with z along the axis of Vzz. These counts move charge from anions to cations, so they compare only between sites with like neighbours, and to about 0.03 electron. A positive imbalance makes Vzz more positive, but uneven p orbitals, which aren't counted, often outweigh it.", "The remaining notes are on the crystal's structure and ground state.", "The crystal's relaxation began in space group C2/c with 14 atoms in the primitive cell, and ended within 0.03 Å of the higher symmetry of space group C2/m.", "The crystal lies 36 meV per atom above another structure of this formula, one built by analogy with a form of BaMnF₅, in space group P2_12_12_1.", "The electrons with a U may settle in several states, and this is the lowest that a search found in this cell."]}, "run_times": {"this_property": ["r²SCAN+U single point with electric field gradients (28 atoms, 112 k-points, spin-polarised): 52 s on 16 vCPUs (AMD EPYC).", "r²SCAN+U single point (28 atoms, 112 k-points, spin-polarised): 64 s on 16 vCPUs (AMD EPYC).", "Together these used 31 vCPU-minutes."]}}